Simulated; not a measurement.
{"formula": "Ca2Al2O5", "space_group": "Fmmm", "property": "Seebeck coefficient against doping and temperature", "of": {"carriers": "holes"}, "method": {"name": "Boltzmann equation at a constant relaxation time, on HSE06's bands with spin–orbit coupling, as our own script fitted them to its levels and r²SCAN's", "program": "The DFT code and BoltzTraP2 26.3.1", "known_error": "In our only tests with gaps over 1 eV in r²SCAN, on three oxides and TiCoSb, whose gaps reach 2.2 eV, it fell short of all 14 measured coefficients, typically by a third."}, "notes": ["BoltzTraP2 interpolated the bands from 114 k-points that symmetry leaves distinct, and misses further points near the edges by about 1 meV.", "Each mass is that of one parabolic band with as many holes and the same conductivity or Seebeck coefficient.", "While one sign of carrier conducts, the coefficient depends on how the relaxation time changes with energy, and not on its length. The second set of values has scattering in proportion to the density of states, which in doped crystals missed measurements by more, nearly always falling short, and sometimes had the wrong sign.", "The highest power factor is sought among the dopings of 10¹⁷ to 10²¹ per cm³ that give the coefficient the carriers' own sign, and leave the Fermi level within 0.5 eV of the gap.", "Doping only moves the Fermi level in the static crystal's bands, which is crude at 10²¹ per cm³. Phonon drag and polarons are left out, and whether the crystal can be so doped or so heated isn't calculated.", "The remaining notes are on the crystal's structure and ground state.", "The crystal lies 28 meV per atom above another structure of this formula, a measured one (COD 9002389) in space group Ima2.", "The gap in r²SCAN is typically 20 to 30% too narrow, by our tests."], "caution": "Some of these results are doubtful; see the notes after them.", "structure": {"cell": {"a": 7.439, "b": 7.616, "c": 14.447}, "sites": [["Ca", "16m", 0, 0.227, 0.1437], ["Al", "8d", 0.25, 0, 0.25], ["Al", "8g", 0.3232, 0, 0], ["O", "8f", 0.25, 0.25, 0.25], ["O", "8h", 0, 0.3356, 0], ["O", "8i", 0, 0, 0.2619], ["O", "16n", 0.2185, 0, 0.1082]], "relaxed_in": "r²SCAN", "starting_structure": "a calculated one from the Alexandria database"}, "values": {"net_doping_per_cm3": [1e+18, 1e+19, 1e+20, 1e+21], "seebeck_coefficient_microvolt_per_K": {"300 K": [586, 387, 190, 34], "600 K": [646, 447, 249, 70], "900 K": [683, 484, 286, 101]}, "seebeck_coefficient_with_scattering_by_density_of_states_microvolt_per_K": {"300 K": [578, 380, 184, 23], "600 K": [635, 436, 238, 52], "900 K": [666, 467, 269, 75]}, "seebeck_coefficient_by_axis_microvolt_per_K": {"a": {"300 K": [586, 387, 190, 34], "600 K": [646, 447, 249, 69], "900 K": [682, 484, 286, 99]}, "b": {"300 K": [586, 388, 190, 35], "600 K": [646, 448, 250, 72], "900 K": [683, 485, 287, 102]}, "c": {"300 K": [528, 331, 148, 61], "600 K": [659, 496, 326, 385], "900 K": [1149, 966, 776, 576]}}, "conductivity_over_relaxation_time_1e18_per_ohm_m_s": {"300 K": [0.022, 0.22, 2.2, 19], "600 K": [0.021, 0.21, 2.1, 18], "900 K": [0.02, 0.2, 1.9, 17]}, "conductivity_over_relaxation_time_by_axis_1e18_per_ohm_m_s": {"a": {"300 K": [0.033, 0.33, 3.3, 28], "600 K": [0.031, 0.31, 3.1, 27], "900 K": [0.029, 0.29, 2.9, 26]}, "b": {"300 K": [0.033, 0.33, 3.3, 28], "600 K": [0.032, 0.32, 3.1, 27], "900 K": [0.03, 0.3, 2.9, 26]}, "c": {"300 K": [5.3e-06, 5.1e-05, 0.0004, 0.0032], "600 K": [3.8e-06, 3.9e-05, 0.00038, 0.0062], "900 K": [1.3e-05, 0.00014, 0.0015, 0.04]}}, "fermi_level_below_the_valence_band_top_eV": {"300 K": [-0.12, -0.06, 0.01, 0.19], "600 K": [-0.29, -0.17, -0.04, 0.19], "900 K": [-0.46, -0.28, -0.1, 0.17]}, "conductivity_mass_in_electron_masses": {"300 K": [1.3, 1.3, 1.3, 1.5], "600 K": [1.3, 1.3, 1.4, 1.6], "900 K": [1.4, 1.4, 1.4, 1.6]}, "seebeck_mass_in_electron_masses": {"300 K": [2.0, 2.0, 1.9, 1.1], "600 K": [1.6, 1.6, 1.6, 1.2], "900 K": [1.4, 1.4, 1.4, 1.2]}, "highest_power_factor_over_relaxation_time_1e10_W_per_m_K2_s": {"300 K": 8.0, "600 K": 15, "900 K": 22}, "doping_at_that_power_factor_per_cm3": {"300 K": 1e+20, "600 K": 3e+20, "900 K": 4e+20}, "seebeck_coefficient_at_that_power_factor_microvolt_per_K": {"300 K": 171, "600 K": 172, "900 K": 170}, "gap_of_these_bands_eV": 5.16}, "ground_state": {"method": "r²SCAN", "program": "dft", "energy_above_hull_meV_per_atom": 28, "magnetic_order": "none"}, "notes_on_the_results": {"notes": ["The bands are r²SCAN's, corrected by a fit to HSE06's own levels at 41 k-points. Near the edges the fit misses a point that is left out of it by about 1 meV, on average.", "The bands have a gap of 5.16 eV, against a gap of 4.18 eV in r²SCAN with spin–orbit coupling.", "Within 0.3 eV of their top, the valence bands have maxima at Γ (one valley).", "The values without an axis are for grains of all orientations side by side. It can conduct under 5% as well along c as it does at best, so the coefficient there is of little use."]}, "run_times": {"this_property": ["r²SCAN+SOC single point with band energies, 4 runs (18 atoms, 45 k-points): from 9 s (bands at 25 k-points) to 24 s (bands at 75 k-points) on 16 vCPUs (AMD EPYC), summing to 56 s.", "Gaussian-process model of a hybrid's correction to the bands, 3 runs: 1 s each on 4 vCPUs (Intel Xeon), summing to 3 s.", "HSE06+SOC single point with band energies, 2 runs (18 atoms, 32 k-points, light settings): 56 s (bands at 18 k-points) and 60 s (bands at 12 k-points) on 16 vCPUs (AMD EPYC).", "BoltzTraP2, band interpolation and Boltzmann transport (18 atoms, 7 bands, 114 irreducible k-points): 4 s on 4 vCPUs (Intel Xeon).", "BoltzTraP2, band interpolation and search for valleys (18 atoms, 7 bands, 114 irreducible k-points): 2 s on 4 vCPUs (Intel Xeon).", "Together these used 46 vCPU-minutes."]}}